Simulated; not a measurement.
{"material": "HfNi₂Ga on CdS(0001)", "family": "metallic compounds on III–V and II–VI semiconductors", "design": {"semiconductor": "CdS", "face": "(0001)", "contact": "HfNi2Ga"}, "name": "HfNi₂Ga on CdS(0001)", "semiconductor": "CdS", "semiconductor_face": "(0001)", "contact": "HfNi2Ga", "contact_structure": "relaxed from COD 1523077", "contact_space_group": "Fm-3m", "spin": "none, so any magnetic order is left out", "terminating_element": null, "segregated_element": null, "method": "Periodic cells of alternating semiconductor and contact, each with two interfaces and its own orientation of the contact, which takes the strain. The learned potential PET-MAD chose each cell's endings and arrangement. Our DFT code then relaxed all but the semiconductor's middle in r²SCAN (PAW, 480 eV). A barrier joins r²SCAN's Fermi level to the bulk's HSE06 band edges through the electrostatic potential in that middle, with spin–orbit coupling in the valence edge. It is the named face's, and the interface energy is the mean of that face's and the opposite one's. The interface energy is against the bulk semiconductor and the strained contact, whose strain energy is the learned potential's, at the chemical potentials given, which are in the middle of any range that is left free, and against the pure element for any added atoms. That with no reservoir has each cell at the potentials that favour it least, of those that the two crystals allow. A relaxation has settled once its forces are under 0.12 eV/Å and the next step promises under 0.03 eV, or once they are under 0.35 eV/Å and two steps have gained under 0.03 eV.", "check_against_measurements": {"summary": "This method failed its comparison with measurements on such contacts. Against 47 published barriers of cleanly laid contacts on III–V crystals, nearly all pure metals and two on an antimony-covered face, it was 0.30 eV off (root mean square), and 0.19 eV too low on average. The difference between two contacts on one crystal was 0.22 eV off, which is worse than the 0.17 eV of predicting none, though the difference between two semiconductors under one metal did beat that. These compounds, the ordered alloys and interface energies are unchecked. So these values are this method's, and aren't known to be a real contact's.", "properties": {}}, "notes": ["on this polar face the barrier is rough, as the potential's slope in the semiconductor's middle is followed in a straight line to the face", "every interface is clean and at 0 K; the search lets the outer 3 to 4 Å of each crystal mix, which for a reactive metal can take up most or all of the contact, as that may be only 11 Å thick", "the search is short and can miss the lowest arrangement, and the barriers have no image lowering or band bending", "the k-mesh is shifted to leave out the zone's centre, so states at a band's very edge aren't sampled; a negative barrier means that the Fermi level lies in the band, and its size is rough", "VASP supplied the band edges' small steps from the k-mesh to the true extrema, and the spin–orbit shift", "the search could add or remove outer atoms, so the element that meets the contact needn't be the one that usually ends this face", "the comparison with measurements above has no II–VI crystal; in a separate one, electron barriers on ZnS, ZnTe and CdTe were nearly 0.4 eV too low"], "caution": "Some of these results are doubtful; see the notes after them.", "electron_barrier_eV": -0.37, "hole_barrier_eV": 2.53, "hse06_band_gap_eV": 2.16, "interface_energy_J_per_m2": -1.11, "interface_energy_with_no_reservoir_J_per_m2": 0.54, "values_are": "means over the cells", "cells_without_a_result": 0, "barrier_standard_error_eV": 0.14, "barrier_standard_error_is": "from the 0.14 eV by which such a contact's cells usually scatter", "chemical_potentials_against_the_elements_eV": {"Cd": -0.81, "S": -0.81, "Hf": -0.74, "Ni": -0.37, "Ga": -0.74}, "cells": [{"contact_face": "(111)", "contact_strains_percent": [-2.1, -2.1], "area_angstrom2": 45.2, "formula": "Cd21Ga12Hf15Ni24S27", "electron_barrier_eV": -0.37, "hole_barrier_eV": 2.53, "interface_energy_J_per_m2": -1.11, "rough_electron_barrier_at_the_opposite_face_eV": 0.2, "k_mesh": [4, 4, 1], "largest_force_eV_per_angstrom": 0.091, "relaxation_settled": true, "thickest_mixed_layer_angstrom": 0.0, "contact_atoms": 51, "contact_atoms_over_3.6_angstrom_from_the_semiconductors": 36, "structure_from_the_learned_potential": {"lattice_angstrom": [[0.0, 7.223, 0.0], [-6.256, -3.612, 0.0], [2.105, -1.485, 42.711]], "species": ["Ni", "Ni", "Ni", "Ga", "Ga", "Ga", "Ni", "Ni", "Ni", "Hf", "Hf", "Hf", "S", "S", "S", "S", "S", "Cd", "Cd", "Cd", "S", "S", "S", "Cd", "Cd", "Cd", "S", "S", "S", "Cd", "Cd", "Cd", "S", "S", "S", "Cd", "Cd", "Cd", "S", "S", "S", "Cd", "Cd", "Cd", "S", "S", "S", "Cd", "Cd", "Cd", "S", "S", "S", "Cd", "Cd", "Cd", "S", "S", "S", "S", "Hf", "Hf", "Hf", "Ni", "Ni", "Ni", "Ga", "Ga", "Ga", "Ni", "Ni", "Ni", "Hf", "Hf", "Hf", "Ni", "Ni", "Ni", "Ga", "Ga", "Ga", "Ni", "Ni", "Ni", "Hf", "Hf", "Hf", "Ni", "Ni", "Ni", "Ga", "Ga", "Ga", "Ni", "Ni", "Ni", "Hf", "Hf", "Hf"], "cartesian_positions_angstrom": [[-0.023, 5.115, -17.834], [-2.122, 1.472, -17.812], [-4.216, -2.124, -17.55], [-0.038, 2.701, -17.357], [-2.102, -0.914, -17.36], [-4.203, 2.669, -17.349], [-2.098, 3.892, -16.701], [-4.189, 0.273, -16.537], [-0.029, 0.274, -16.526], [-1.9, 1.72, -15.199], [-0.089, 4.814, -15.202], [-4.69, -1.88, -14.82], [-2.549, 4.187, -14.589], [-3.94, 0.625, -14.312], [-0.244, 7.113, -14.293], [-0.28, 2.869, -13.535], [-4.181, 4.858, -12.052], [-3.23, -0.034, -11.327], [-2.672, 2.864, -11.336], [-0.402, 0.868, -11.297], [-2.07, 3.61, -8.935], [-4.188, 0.022, -8.909], [-0.017, 7.208, -8.907], [-2.116, 6.028, -8.024], [-4.155, 2.419, -8.021], [-6.259, -1.217, -8.017], [-6.256, -1.204, -5.5], [-2.085, 6.019, -5.5], [-4.17, 2.408, -5.5], [-4.17, 0.0, -4.666], [0.0, 0.0, -4.666], [-2.085, 3.612, -4.666], [-4.17, 0.0, -2.112], [0.0, 0.0, -2.112], [-2.085, 3.612, -2.112], [-6.256, -1.204, -1.277], [-2.085, 6.019, -1.277], [-4.17, 2.408, -1.277], [-6.256, -1.204, 1.277], [-2.085, 6.019, 1.277], [-4.17, 2.408, 1.277], [-4.17, 0.0, 2.112], [0.0, 0.0, 2.112], [-2.085, 3.612, 2.112], [-4.17, 0.0, 4.666], [0.0, 0.0, 4.666], [-2.085, 3.612, 4.666], [-6.256, -1.204, 5.5], [-2.085, 6.019, 5.5], [-4.17, 2.408, 5.5], [-4.135, 2.423, 8.086], [-6.254, -1.246, 8.087], [-2.115, -1.189, 8.083], [-6.254, 3.559, 8.866], [-4.209, 0.02, 8.864], [-2.042, 3.633, 8.868], [-0.011, 4.816, 10.868], [-3.779, -0.235, 11.534], [-0.012, 0.462, 11.535], [-2.496, 3.381, 11.536], [-4.496, 2.223, 12.416], [-1.778, 5.835, 12.418], [-0.008, 2.774, 12.414], [-4.16, -0.012, 13.776], [-0.006, 0.019, 13.776], [-2.109, 3.601, 13.778], [-4.177, -2.41, 14.548], [-2.092, 1.201, 14.547], [-0.006, 4.813, 14.629], [-4.168, 2.41, 14.967], [-2.103, -1.201, 14.97], [-0.008, 2.395, 14.964], [-2.104, 3.603, 16.318], [-4.163, -0.009, 16.316], [-0.005, 0.015, 16.316], [-4.175, -2.409, 17.396], [-0.007, 4.816, 17.36], [-2.092, 1.203, 17.393], [-0.006, 2.409, 18.138], [-2.09, -1.206, 18.136], [-4.177, 2.407, 18.137], [-2.088, 3.611, 18.895], [-4.185, -0.004, 18.879], [-0.008, 0.005, 18.879], [-4.171, -2.412, 19.957], [-0.002, 4.827, 19.942], [-2.1, 1.196, 19.95], [0.0, 2.405, 20.978], [-2.091, -1.202, 21.041], [-4.181, 2.404, 21.047], [-2.09, 3.61, 21.726], [-4.18, -0.006, 21.789], [-0.005, 0.003, 21.786], [-4.193, -2.399, 22.538], [0.025, 4.842, 22.501], [-2.11, 1.16, 22.509], [-0.072, 2.439, 23.545], [-2.074, -1.267, 23.621], [-4.12, 2.43, 23.628]]}, "structure_relaxed_in_r2scan": {"lattice_angstrom": [[0.0, 7.223, 0.0], [-6.256, -3.612, 0.0], [2.152, -1.514, 42.641]], "species": ["Ni", "Ni", "Ni", "Ga", "Ga", "Ga", "Ni", "Ni", "Ni", "Hf", "Hf", "Hf", "S", "S", "S", "S", "S", "Cd", "Cd", "Cd", "S", "S", "S", "Cd", "Cd", "Cd", "S", "S", "S", "Cd", "Cd", "Cd", "S", "S", "S", "Cd", "Cd", "Cd", "S", "S", "S", "Cd", "Cd", "Cd", "S", "S", "S", "Cd", "Cd", "Cd", "S", "S", "S", "Cd", "Cd", "Cd", "S", "S", "S", "S", "Hf", "Hf", "Hf", "Ni", "Ni", "Ni", "Ga", "Ga", "Ga", "Ni", "Ni", "Ni", "Hf", "Hf", "Hf", "Ni", "Ni", "Ni", "Ga", "Ga", "Ga", "Ni", "Ni", "Ni", "Hf", "Hf", "Hf", "Ni", "Ni", "Ni", "Ga", "Ga", "Ga", "Ni", "Ni", "Ni", "Hf", "Hf", "Hf"], "cartesian_positions_angstrom": [[-0.035, 5.124, -17.766], [-2.14, 1.484, -17.798], [-4.218, -2.114, -17.481], [-0.038, 2.699, -17.341], [-2.12, -0.905, -17.405], [-4.211, 2.69, -17.397], [-2.106, 3.902, -16.678], [-4.169, 0.298, -16.497], [-0.025, 0.256, -16.495], [-1.898, 1.714, -15.213], [-0.108, 4.794, -15.182], [-4.706, -1.867, -14.808], [-2.58, 4.166, -14.562], [-3.928, 0.622, -14.263], [-0.235, 7.099, -14.252], [-0.291, 2.858, -13.471], [-4.156, 4.856, -11.989], [-3.23, -0.032, -11.385], [-2.63, 2.882, -11.426], [-0.377, 0.837, -11.351], [-2.056, 3.602, -8.94], [-4.188, 0.028, -8.906], [-0.021, 7.202, -8.891], [-2.124, 6.012, -8.067], [-4.146, 2.427, -8.065], [-6.246, -1.218, -8.059], [-6.256, -1.204, -5.5], [-2.085, 6.019, -5.5], [-4.17, 2.408, -5.5], [-4.17, 0.0, -4.666], [0.0, 0.0, -4.666], [-2.085, 3.612, -4.666], [-4.17, 0.0, -2.112], [0.0, 0.0, -2.112], [-2.085, 3.612, -2.112], [-6.256, -1.204, -1.277], [-2.085, 6.019, -1.277], [-4.17, 2.408, -1.277], [-6.256, -1.204, 1.277], [-2.085, 6.019, 1.277], [-4.17, 2.408, 1.277], [-4.17, 0.0, 2.112], [0.0, 0.0, 2.112], [-2.085, 3.612, 2.112], [-4.17, 0.0, 4.666], [0.0, 0.0, 4.666], [-2.085, 3.612, 4.666], [-6.256, -1.204, 5.5], [-2.085, 6.019, 5.5], [-4.17, 2.408, 5.5], [-4.134, 2.426, 8.057], [-6.255, -1.246, 8.056], [-2.121, -1.186, 8.055], [-6.254, 3.555, 8.896], [-4.215, 0.024, 8.901], [-2.037, 3.636, 8.9], [-0.017, 4.821, 10.832], [-3.769, -0.236, 11.526], [-0.024, 0.501, 11.523], [-2.535, 3.374, 11.529], [-4.528, 2.228, 12.446], [-1.772, 5.834, 12.416], [-0.028, 2.798, 12.442], [-4.158, -0.012, 13.777], [-0.029, 0.06, 13.766], [-2.154, 3.599, 13.774], [-4.19, -2.406, 14.632], [-2.103, 1.216, 14.635], [-0.023, 4.823, 14.637], [-4.18, 2.419, 14.978], [-2.12, -1.187, 14.926], [-0.014, 2.402, 14.967], [-2.096, 3.619, 16.314], [-4.173, -0.004, 16.309], [-0.018, 0.004, 16.302], [-4.191, -2.407, 17.37], [-0.005, 4.817, 17.323], [-2.101, 1.214, 17.377], [-0.011, 2.411, 18.135], [-2.094, -1.21, 18.137], [-4.171, 2.412, 18.135], [-2.072, 3.601, 18.935], [-4.184, -0.01, 18.9], [0.002, 0.013, 18.879], [-4.161, -2.419, 19.948], [0.011, 4.843, 19.924], [-2.097, 1.176, 19.944], [0.006, 2.411, 20.88], [-2.085, -1.214, 20.997], [-4.17, 2.403, 21.001], [-2.059, 3.595, 21.704], [-4.162, -0.015, 21.752], [0.015, -0.004, 21.758], [-4.148, -2.427, 22.538], [0.05, 4.826, 22.495], [-2.069, 1.151, 22.506], [-0.01, 2.418, 23.495], [-2.067, -1.275, 23.592], [-4.103, 2.414, 23.594]]}}], "notes_on_the_results": {"notes": ["in cell 1 the two interfaces together are rich in the semiconductor's anions, as the search could choose among a face's endings and add atoms; a real contact with fewer to draw on could have another barrier", "at electron barriers under 0.18 eV the Fermi level is inside r²SCAN's own conduction band, whose electrons may hold the barrier up", "a negative interface energy may mean that the two crystals gain by reacting, or may come from where a free chemical potential was put in its range. The barrier is that of the arrangements found, and another search could give a different one", "the search could add or remove atoms at the chemical potentials given, as if from a reservoir, and the interface energy includes what that gained; had the two crystals been their only source, with pure elements left over, the same cells would give 0.54 J/m², or less if those elements reacted in turn", "the calculated gap is 0.2 to 0.4 eV narrower than the measured one"]}, "run_times": ["structure search with the learned potential PET-MAD (99 atoms): 332 s on 16 vCPUs (Intel Xeon).", "r²SCAN relaxation in our DFT code (99 atoms): 102 s on 16 vCPUs (AMD EPYC).", "r²SCAN single point in our DFT code (99 atoms): 645 s on 16 vCPUs (AMD EPYC)."]}